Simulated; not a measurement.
{"formula": "NiF2", "space_group": "P4_2/mnm", "property": "relaxed structure and ground state", "method": {"name": "r²SCAN", "program": "dft", "in_general": "The crystal is relaxed with density functional theory in a plane-wave PAW code, using r²SCAN, a meta-GGA functional, with spin. DFT starts from a learned potential's guess (PET-MAD or PET-OMat) where that lies near the starting structure, and from the starting structure too where the guess goes far. A few collinear magnetic orders are tried wherever a moment survives, and the relaxation keeps the starting symmetry unless such an order lowers it. All this is at 0 K, for perfectly ordered crystals, without zero-point energy, spin–orbit coupling, a Hubbard U or long-range dispersion forces."}, "values": {"volume_Å3_per_atom": 11.03, "density_g_per_cm3": 4.85, "formation_energy_eV_per_atom": -2.256, "cohesive_energy_eV_per_atom": 4.39, "band_gap_eV": 3.03, "least_direct_gap_eV": 3.09, "magnetic_order": "antiferromagnetic", "net_spin_moment_μB_per_formula_unit": 0.0, "largest_atomic_spin_moment_μB": 1.7}, "structure": {"cell": {"a": 4.649, "c": 3.061}, "sites": [["Ni", "2a", 0, 0, 0], ["F", "4f", 0.3029, 0.3029, 0]], "relaxed_in": "r²SCAN", "starting_structure": "a measured one from the Crystallography Open Database", "before_relaxation": {"space_group": "P4_2/mnm", "cell": {"a": 4.65, "c": 3.084}, "sites": [["Ni", "2a", 0, 0, 0], ["F", "4f", 0.3036, 0.3036, 0]]}}, "measured": ["Measured at an unlisted temperature: a = 4.650 Å and c = 3.084 Å (Costa et al., Acta Crystallographica B, 1993; COD 2100985). The relaxed volume is 0.8% smaller. In the measured cell, the relaxed fractional coordinates put every atom within 0.01 Å of its measured place."], "notes_on_the_results": {"notes": ["Relaxed NiF₂: space group P4_2/mnm, 6 atoms in the primitive cell, 11.03 Å³ per atom, 4.85 g/cm³", "Neighbours: Ni has 6 F (2 at 1.99 and 4 at 2.01 Å) [NiF₆ octahedron, angles 81 to 99°]. F has 3 Ni (1 at 1.99 and 2 at 2.01 Å). The shortest Ni–Ni distance is 3.06 Å.", "Formation energy: −2.256 eV per atom, from ferromagnetic fcc Ni (space group Fm-3m) and F₂ molecules.", "Cohesive energy: 4.39 eV per atom, from free atoms. The elements' own are Ni 4.65, F 0.88. The calculated values leave out spin–orbit coupling.", "Magnetism: antiferromagnetic, with no net moment. Spins are parallel out to 3.06 Å, and opposed in all of the Ni–Ni pairs at 3.63 Å and in none at 4.65 Å. The spins form alternating (100) layers, 2.3 Å apart. The moments within atomic spheres, whose radii are about 0.4 of each atom's shortest bond and so grow with it, are Ni ±1.70, F ±0.04 μB.", "This is the lowest state found from ten collinear starts. On the structure relaxed from parallel spins, rougher runs with fewer k-points give the states these energies in meV per Ni, by the share of Ni–Ni pairs that are opposed: this order (none at 3.08 Å, all at 3.63 Å and none at 4.64 Å), −31; half at 3.08 Å, 3/4 at 3.63 Å and 1/4 at 4.64 Å, −25; all at 3.08 Å, half at 3.63 Å and half at 4.64 Å, −18.1; all at 3.08 Å, half at 3.63 Å and none at 4.64 Å, −17.4; parallel, 0. With each relaxed and with the full k-points, this state lies 32 meV per Ni below parallel spins. The list leaves out further states, from −16.9 up.", "Band gap (r²SCAN): 3.03 eV, indirect, from Γ to M. The least direct gap is 3.09 eV, at M."]}, "run_times": {"this_calculation": ["r²SCAN single point, 16 runs: from 3 s (6 atoms, 90 k-points, light settings) to 18 s (24 atoms, 32 k-points, spin-polarised, light settings) on 4 vCPUs (AMD EPYC), summing to 2.4 min.", "r²SCAN relaxation (6 atoms, 128 k-points, spin-polarised, 5 steps): 13 s on 4 vCPUs (AMD EPYC).", "r²SCAN relaxation (6 atoms, 512 k-points, spin-polarised, 4 steps): 17 s on 16 vCPUs (AMD EPYC).", "r²SCAN single point with band energies, 2 runs (6 atoms, 512 k-points, spin-polarised): 20 s (bands at 166 k-points) and 20 s (bands at 24 k-points) on 4 vCPUs (Intel Xeon).", "Together these used 18 vCPU-minutes."]}}